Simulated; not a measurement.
{"material": "amorphous SiO₂/largely crystalline HfO₂ with an oxide layer of Pb", "family": "dipole layers between amorphous silica and largely crystalline hafnia", "design": {"dopant": "Pb", "codopant": null, "share": 50}, "added_cations_1e14_per_cm2": {"Pb": 7.26}, "method": "Learned potentials made this structure. NEP89 quenched the two films, and PET-MAD relaxed them, and then, with every mass set to 25 u, melted the middle of the stack at 5000 K, held it at 3200 K for 4.5 ps, cooled it to 1400 K in 9 ps and then to 100 K, and relaxed it. r²SCAN at 500 eV (PAW, Γ point, dipole correction) then relaxed it for up to 12 steps, towards 0.12 eV/Å. Atoms tagged 0 stayed where the potentials put them, and those tagged 2 moved as one body. The undoped stacks' and crystalline oxides' values were calculated beforehand in the DFT code, with the same PAW files. A threshold shift is the vacuum step of a blank, which is the same stack with a layer of HfO₂, less this stack's.", "check_against_measurements": "This method missed its check: for six elements, differences between mean shifts were 0.32 V off, where 0.25 was allowed and predicting no change gives 0.44. That supports a large change's direction, and not its size. The other quantities are unchecked. No measured shift was compared for Pb.", "limits": "There is no silicon channel, gate metal or fixed charge, and the layer was put at the interface by hand. The potentials have no explicit long-range electrostatics. PET-MAD's energies favour large dipoles more than r²SCAN's do, so it probably exaggerates differences between layers. The slab's free faces can set its gap. The melt's height is fixed by an assumed volume for each oxide, which the added thickness mostly repeats.", "note": "This is one small glass. Its step scatters from glass to glass by 0.6 to 1.2 V, depending on the layer, so only the mean of many is a prediction. A state's shares are as the DFT code divides it among the atoms, and another division would give other shares.", "zero_of_the_shifts": "The blank only adds HfO₂ to HfO₂, which should shift nothing, yet its vacuum step lies 0.26 ± 0.05 V from that of the stack with no layer, for an unknown cause. So the zero of these shifts is unsure by about that much, and those from the blank were mostly more negative than the measured ones.", "threshold_shift_of_all_cells_V": {"mean": -0.876, "standard_error": 0.071, "cells": 128, "mean_from_the_stack_with_no_layer": -0.611}, "r2SCAN": {"vacuum_step_hafnia_less_silica_eV": -0.929, "slab_gap_eV": 3.654, "highest_filled_state_shares": {"Si": 0.0, "O": 0.7, "Hf": 0.03, "Pb": 0.26}, "lowest_empty_state_shares": {"Si": 0.01, "O": 0.4, "Hf": 0.04, "Pb": 0.55}, "threshold_shift_V": -0.988, "largest_force_left_eV_per_angstrom": 0.578, "dopants": {"Pb": {"effective_coordination_number": 3.57, "oxygen_bond_angstrom": 2.371, "share_of_its_oxygens_on_Si": 0.71, "share_of_its_oxygens_on_Hf": 0.46}}, "Si_O_Si_bridges": 40, "oxygens_on_one_Si": 16, "O_O_bonds": 0}, "structure_from_the_learned_potentials": {"cell_angstrom": [10.5, 10.5, 30.0], "elements": "Si Si O O Si O Si O O O O O Si O O O Si O O O O Si O O Si O O O O O Si O O O O O O Si O O Si O O O Si O O O O O O Si O Si O O O Si O Si Si O Si Si Si Si Si O Si O Si O O O O Hf O Hf O O Hf O O Hf Hf Hf O Hf Hf O Hf O O O O O O O O Hf Hf O O O Hf Hf O Hf O O O O O Hf O O Hf Hf O O O Hf O O O O O Hf O O O Hf Hf O O O O Hf Hf Hf O O O O Pb Pb Pb O O Pb Pb Pb Pb Pb O O O O O O", "tags": "1110110010101001010011110011100110001110111001110010000001111010000001102221222211111211211112222121222122122211211222111121112111222122112121211111111111111111", "positions_angstrom": [[5.021, 3.923, 15.472], [0.074, 3.925, 11.674], [9.469, 7.787, 10.138], [8.092, 8.083, 7.951], [0.056, 2.118, 9.085], [7.113, 7.269, 14.121], [3.524, 4.917, 7.976], [3.116, 3.634, 7.032], [9.566, 5.928, 15.729], [4.098, 6.416, 5.484], [3.584, 0.552, 10.89], [0.769, 2.7, 6.055], [9.454, 4.91, 16.979], [2.774, 8.664, 6.454], [2.64, 6.227, 7.617], [7.621, 1.721, 9.958], [5.498, 5.743, 6.117], [10.484, 2.771, 10.567], [1.29, 6.825, 5.529], [4.812, 10.078, 6.048], [3.247, 8.478, 10.787], [3.009, 4.621, 11.065], [7.29, 6.568, 11.46], [5.6, 9.413, 10.074], [6.309, 0.128, 6.243], [5.06, 5.32, 7.623], [2.988, 7.628, 13.452], [3.787, 5.935, 11.575], [3.178, 4.596, 9.479], [6.863, 2.955, 7.686], [2.055, 2.389, 7.011], [5.112, 2.07, 9.375], [1.477, 4.719, 11.596], [10.346, 6.828, 7.87], [1.585, 2.335, 8.57], [8.13, 5.674, 8.964], [10.019, 0.448, 12.935], [7.124, 2.536, 11.319], [5.757, 1.865, 11.831], [6.619, 6.899, 6.06], [9.43, 1.899, 13.399], [10.231, 0.55, 9.25], [8.77, 1.657, 14.865], [3.594, 10.123, 8.484], [2.75, 7.057, 6.223], [9.359, 4.977, 11.378], [6.963, 4.077, 10.832], [3.517, 3.373, 15.485], [6.418, 1.572, 5.483], [9.166, 7.465, 5.629], [8.208, 2.359, 12.433], [3.431, 10.082, 6.877], [10.021, 4.987, 6.118], [7.791, 7.989, 6.343], [2.642, 0.963, 6.513], [6.151, 4.342, 5.509], [6.517, 0.387, 7.828], [3.744, 7.498, 12.046], [5.651, 3.797, 16.984], [4.063, 9.72, 10.012], [4.44, 1.928, 10.872], [9.66, 3.036, 8.039], [7.958, 5.347, 10.611], [9.029, 7.041, 8.79], [10.364, 6.546, 6.259], [6.956, 3.012, 6.053], [6.589, 1.735, 8.713], [8.534, 3.008, 5.656], [9.867, 3.431, 6.464], [10.433, 3.2, 13.149], [6.893, 7.699, 12.576], [7.341, 9.453, 5.79], [6.026, 7.374, 24.51], [8.418, 9.123, 22.503], [3.219, 0.373, 24.458], [5.562, 3.918, 19.022], [5.697, 2.124, 22.7], [9.835, 0.37, 22.989], [6.026, 0.374, 24.511], [3.169, 9.125, 22.501], [0.441, 7.255, 18.975], [6.769, 2.131, 18.596], [6.185, 2.985, 14.758], [3.191, 1.936, 20.334], [0.249, 3.741, 19.239], [7.17, 9.123, 24.088], [1.385, 5.411, 19.508], [8.137, 1.957, 20.341], [4.584, 7.374, 22.984], [5.227, 5.414, 14.867], [3.311, 9.308, 20.274], [2.245, 0.275, 19.552], [3.59, 3.163, 11.473], [5.697, 5.623, 22.698], [3.168, 2.125, 22.502], [0.777, 0.37, 24.514], [3.168, 5.627, 22.502], [4.005, 2.505, 18.62], [8.467, 3.875, 24.463], [8.153, 5.577, 20.389], [1.922, 5.621, 24.089], [6.026, 3.875, 24.512], [0.447, 9.122, 22.701], [6.801, 5.638, 18.839], [7.171, 5.623, 24.089], [1.922, 2.121, 24.089], [9.412, 5.577, 18.536], [7.171, 2.123, 24.089], [0.776, 3.872, 24.517], [3.217, 3.874, 24.457], [7.104, 7.362, 20.748], [4.427, 7.4, 20.856], [8.418, 2.125, 22.504], [5.78, 7.34, 19.258], [9.497, 2.145, 18.855], [3.218, 7.374, 24.46], [9.834, 7.371, 22.989], [4.585, 3.875, 22.985], [4.435, 0.395, 20.936], [9.538, 3.992, 20.826], [7.03, 3.778, 20.521], [3.112, 5.799, 20.376], [0.446, 5.622, 22.702], [7.202, 8.651, 18.541], [2.032, 7.735, 20.082], [9.629, 7.217, 20.76], [0.446, 2.122, 22.704], [6.311, 10.465, 18.29], [4.214, 3.953, 20.766], [4.327, 5.773, 18.814], [0.778, 7.371, 24.514], [1.923, 9.12, 24.088], [9.834, 3.871, 22.99], [9.896, 9.019, 18.888], [8.467, 7.374, 24.463], [8.467, 0.372, 24.461], [4.672, 9.12, 18.744], [8.453, 9.071, 20.35], [4.586, 0.375, 22.986], [7.145, 2.204, 16.425], [5.696, 9.124, 22.698], [9.454, 0.349, 20.924], [8.418, 5.626, 22.504], [1.194, 7.245, 17.19], [4.737, 7.556, 14.989], [3.326, 1.521, 16.698], [8.785, 9.649, 14.425], [7.096, 0.18, 20.165], [8.241, 3.924, 16.625], [1.428, 5.794, 15.608], [7.764, 9.63, 10.098], [7.749, 5.026, 14.332], [10.211, 0.348, 17.659], [0.478, 9.689, 10.85], [5.468, 0.862, 16.621], [7.957, 0.351, 17.064], [0.377, 4.096, 17.138], [7.733, 9.079, 12.416], [5.284, 7.93, 12.448], [1.507, 2.85, 20.306]]}, "structure_after_r2SCAN": {"cell_angstrom": [10.5, 10.5, 30.0], "elements": "Si Si O O Si O Si O O O O O Si O O O Si O O O O Si O O Si O O O O O Si O O O O O O Si O O Si O O O Si O O O O O O Si O Si O O O Si O Si Si O Si Si Si Si Si O Si O Si O O O O Hf O Hf O O Hf O O Hf Hf Hf O Hf Hf O Hf O O O O O O O O Hf Hf O O O Hf Hf O Hf O O O O O Hf O O Hf Hf O O O Hf O O O O O Hf O O O Hf Hf O O O O Hf Hf Hf O O O O Pb Pb Pb O O Pb Pb Pb Pb Pb O O O O O O", "tags": "1110110010101001010011110011100110001110111001110010000001111010000001102221222211111211211112222121222122122211211222111121112111222122112121211111111111111111", "positions_angstrom": [[5.364, 3.465, 15.078], [0.136, 3.881, 11.608], [9.435, 7.766, 10.151], [8.092, 8.083, 7.951], [0.047, 2.085, 9.037], [7.256, 7.125, 14.173], [3.524, 4.917, 7.976], [3.116, 3.634, 7.032], [9.999, 5.483, 15.287], [4.098, 6.416, 5.484], [3.703, 0.429, 10.904], [0.769, 2.7, 6.055], [9.868, 4.356, 16.424], [2.774, 8.664, 6.454], [2.64, 6.227, 7.617], [7.652, 1.711, 9.907], [5.498, 5.743, 6.117], [10.505, 2.744, 10.507], [1.29, 6.825, 5.529], [4.812, 10.078, 6.048], [3.368, 8.349, 10.81], [3.078, 4.538, 11.06], [7.33, 6.516, 11.497], [5.67, 9.273, 9.991], [6.309, 0.128, 6.243], [5.06, 5.32, 7.623], [3.033, 7.401, 13.463], [3.919, 5.796, 11.609], [3.217, 4.575, 9.479], [6.863, 2.955, 7.686], [2.055, 2.389, 7.011], [5.112, 2.048, 9.368], [1.538, 4.691, 11.561], [10.346, 6.828, 7.87], [1.585, 2.335, 8.57], [8.13, 5.674, 8.964], [10.41, 0.369, 12.413], [7.214, 2.466, 11.311], [5.826, 1.811, 11.795], [6.619, 6.899, 6.06], [9.698, 1.642, 13.081], [10.19, 0.529, 9.103], [9.14, 1.191, 14.538], [3.594, 10.123, 8.484], [2.75, 7.057, 6.223], [9.434, 4.963, 11.36], [7.056, 4.031, 10.906], [3.867, 2.898, 15.084], [6.418, 1.572, 5.483], [9.166, 7.465, 5.629], [8.375, 2.161, 12.308], [3.431, 10.082, 6.877], [10.021, 4.987, 6.118], [7.791, 7.989, 6.343], [2.642, 0.963, 6.513], [6.151, 4.342, 5.509], [6.517, 0.387, 7.828], [3.831, 7.368, 12.065], [6.022, 3.202, 16.552], [4.14, 9.607, 9.984], [4.491, 1.842, 10.871], [9.66, 3.036, 8.039], [8.009, 5.326, 10.613], [9.029, 7.041, 8.79], [10.364, 6.546, 6.259], [6.956, 3.012, 6.053], [6.589, 1.735, 8.713], [8.534, 3.008, 5.656], [9.867, 3.431, 6.464], [10.55, 3.086, 13.047], [6.977, 7.636, 12.655], [7.341, 9.453, 5.79], [6.481, 6.678, 23.938], [8.874, 8.427, 21.931], [3.674, -0.323, 23.886], [5.981, 3.23, 18.546], [6.152, 1.428, 22.127], [10.29, -0.326, 22.416], [6.481, -0.322, 23.939], [3.624, 8.429, 21.929], [0.928, 6.505, 18.419], [7.178, 1.454, 18.066], [6.546, 2.6, 14.328], [3.607, 1.225, 19.77], [0.628, 3.075, 18.597], [7.625, 8.427, 23.516], [1.841, 4.653, 19.029], [8.557, 1.281, 19.778], [5.039, 6.678, 22.412], [5.481, 5.003, 14.615], [3.802, 8.569, 19.688], [2.653, -0.531, 18.917], [3.59, 3.051, 11.453], [6.152, 4.927, 22.126], [3.623, 1.429, 21.929], [1.232, -0.326, 23.942], [3.623, 4.931, 21.93], [4.462, 1.767, 18.101], [8.922, 3.178, 23.89], [8.625, 4.895, 19.852], [2.377, 4.925, 23.517], [6.481, 3.179, 23.94], [0.902, 8.426, 22.129], [7.262, 4.938, 18.334], [7.626, 4.927, 23.517], [2.376, 1.425, 23.516], [9.869, 4.97, 18.014], [7.626, 1.426, 23.517], [1.231, 3.176, 23.944], [3.672, 3.177, 23.885], [7.567, 6.693, 20.202], [4.905, 6.729, 20.285], [8.873, 1.429, 21.932], [6.273, 6.647, 18.695], [9.8, 1.536, 18.245], [3.673, 6.678, 23.888], [10.289, 6.675, 22.417], [5.04, 3.178, 22.412], [4.84, -0.314, 20.344], [10.008, 3.304, 20.258], [7.462, 3.084, 20.022], [3.564, 5.135, 19.829], [0.901, 4.925, 22.13], [7.673, 7.965, 17.986], [2.494, 7.002, 19.566], [10.09, 6.522, 20.227], [0.901, 1.426, 22.132], [6.774, 9.809, 17.679], [4.588, 3.221, 20.218], [4.784, 5.081, 18.294], [1.233, 6.675, 23.941], [2.378, 8.424, 23.516], [10.289, 3.175, 22.418], [10.387, 8.25, 18.349], [8.922, 6.678, 23.891], [8.922, -0.324, 23.889], [5.129, 8.402, 18.135], [8.902, 8.363, 19.771], [5.041, -0.321, 22.414], [7.544, 1.684, 15.91], [6.151, 8.428, 22.126], [9.944, -0.341, 20.293], [8.873, 4.93, 21.932], [1.827, 6.557, 16.699], [4.867, 7.152, 14.995], [3.762, 0.939, 16.089], [9.183, 9.215, 14.511], [7.552, -0.518, 19.584], [8.583, 3.458, 16.138], [1.823, 5.249, 14.944], [7.83, 9.612, 10.241], [7.96, 4.823, 14.049], [11.246, -0.277, 17.686], [0.653, 9.68, 10.612], [5.875, 0.286, 16.053], [8.323, -0.355, 16.425], [0.745, 3.477, 16.546], [7.758, 9.029, 12.519], [5.345, 7.806, 12.571], [1.82, 1.853, 19.402]]}, "run_times": ["melt and quench of 2 cells with the learned potential PET-MAD, 64 runs (160 atoms): 1,930 to 5,071 s each on 4 vCPUs (AMD EPYC, Intel Xeon).", "r²SCAN relaxation, 128 runs (160 atoms): 90 to 915 s each on 16 vCPUs (AMD EPYC, Intel Xeon).", "HSE06 single point, 4 runs (160 atoms): 415 to 471 s each on 16 vCPUs (AMD EPYC)."]}